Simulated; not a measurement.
{"series": "Permittivity and gap: rutile TiO₂, as a (001) film under biaxial strain", "what_changes": "the strain", "about": "These values are gathered from the members' own records, and the series may have further members that aren't given here. A pair of members is compared in the methods that have both. The methods disagree on it if two put it in opposite orders, each by more than any stated margin, and it's otherwise too close to tell if one is within that margin. Signs are counted likewise. A percentage is null where the mean size is within the margin. Agreement between methods doesn't show that they're right.", "quantities": [{"quantity": "1000 over the static permittivity normal to the film", "methods_and_checks": ["DFT in VASP at 0 K, in small ordered cells, from structures that the learned potential PET-MAD proposed. Each functional has its own relaxations. A ferroelectric cell's permittivity is that of one frozen domain. So a dopant or strain that makes it more polar can lower it here, and yet raise it at room temperature, by bringing the Curie point nearer. No such permittivity has a check against measurements. Of the checks against measurements that bear on such cells, r²SCAN+rVV10 passed 1 and missed 3, as the members' records say. Undoped rutile TiO₂ is much too soft here. Its permittivity in r²SCAN+rVV10 is about 270 along a and 440 along c, against a measured 90 and 167 at room temperature, and 115 and 251 at 4 K (Samara and Peercy). So it probably turns polar too readily with strain or dopants. In PBEsol even the stress-free crystal distorts, by its vibration at (½, ½, ¼), which the real one doesn't."], "members": [{"member": "−3%", "r²SCAN+rVV10": 4.2, "PBEsol": 2.7, "LDA": 5.0}, {"member": "−2%", "r²SCAN+rVV10": 3.8, "PBEsol": 2.2, "LDA": 4.6}, {"member": "−1%", "note": "Its own record lists a doubt.", "r²SCAN+rVV10": 3.1, "PBEsol": 1.5, "LDA": 3.9}, {"member": "−0.5%", "note": "Its own record lists a doubt.", "r²SCAN+rVV10": 2.7, "PBEsol": 1.0, "LDA": 3.5}, {"member": "0%", "note": "Its own record lists a doubt.", "r²SCAN+rVV10": 2.3, "PBEsol": 1.1, "LDA": 3.0}, {"member": "+0.5%", "note": "Its own record lists a doubt.", "r²SCAN+rVV10": 2.0, "PBEsol": 1.5, "LDA": 2.5}, {"member": "+1%", "note": "Its own record lists a doubt.", "r²SCAN+rVV10": 2.5, "PBEsol": 1.9, "LDA": 1.9}, {"member": "+2%", "note": "Its own record lists a doubt.", "r²SCAN+rVV10": 3.6, "PBEsol": 3.1, "LDA": 2.5}, {"member": "+3%", "r²SCAN+rVV10": 5.1, "PBEsol": 4.7, "LDA": 3.9}], "agreement": {"margin": 0.3, "all methods": {"on_each_member's_sign": {"agree": 9, "disagree": 0}, "on_each_pair's_order": {"agree": 18, "disagree": 13, "too_close_to_tell": 5}}, "PBEsol against r²SCAN+rVV10": {"on_each_member's_sign": {"agree": 9, "disagree": 0}, "on_each_pair's_order": {"agree": 26, "disagree": 3, "too_close_to_tell": 7}, "mean_difference": -1.07, "mean_absolute_difference_as_percent_of_the_mean_size": 32.8, "mean_absolute_difference_in_changes_between_members_as_percent_of_their_mean_size": 53.7}, "LDA against r²SCAN+rVV10": {"on_each_member's_sign": {"agree": 9, "disagree": 0}, "on_each_pair's_order": {"agree": 24, "disagree": 6, "too_close_to_tell": 6}, "mean_difference": 0.167, "mean_absolute_difference_as_percent_of_the_mean_size": 24.9, "mean_absolute_difference_in_changes_between_members_as_percent_of_their_mean_size": 77.8}}}, {"quantity": "1000 over the mean static permittivity", "methods_and_checks": ["DFT in VASP at 0 K, in small ordered cells, from structures that the learned potential PET-MAD proposed. Each functional has its own relaxations. A ferroelectric cell's permittivity is that of one frozen domain. So a dopant or strain that makes it more polar can lower it here, and yet raise it at room temperature, by bringing the Curie point nearer. No such permittivity has a check against measurements. Of the checks against measurements that bear on such cells, r²SCAN+rVV10 passed 1 and missed 3, as the members' records say. Undoped rutile TiO₂ is much too soft here. Its permittivity in r²SCAN+rVV10 is about 270 along a and 440 along c, against a measured 90 and 167 at room temperature, and 115 and 251 at 4 K (Samara and Peercy). So it probably turns polar too readily with strain or dopants. In PBEsol even the stress-free crystal distorts, by its vibration at (½, ½, ¼), which the real one doesn't."], "members": [{"member": "−3%", "r²SCAN+rVV10": 5.5, "PBEsol": 3.9, "LDA": 6.2}, {"member": "−2%", "r²SCAN+rVV10": 5.0, "PBEsol": 3.3, "LDA": 5.9}, {"member": "−1%", "note": "Its own record lists a doubt.", "r²SCAN+rVV10": 4.2, "PBEsol": 2.4, "LDA": 5.2}, {"member": "−0.5%", "note": "Its own record lists a doubt.", "r²SCAN+rVV10": 3.7, "PBEsol": 1.8, "LDA": 4.7}, {"member": "0%", "note": "Its own record lists a doubt.", "r²SCAN+rVV10": 3.1, "PBEsol": 2.0, "LDA": 4.1}, {"member": "+0.5%", "note": "Its own record lists a doubt.", "r²SCAN+rVV10": 2.7, "PBEsol": 2.6, "LDA": 3.5}, {"member": "+1%", "note": "Its own record lists a doubt.", "r²SCAN+rVV10": 3.5, "PBEsol": 3.4, "LDA": 2.7}, {"member": "+2%", "note": "Its own record lists a doubt.", "r²SCAN+rVV10": 5.2, "PBEsol": 5.1, "LDA": 3.9}, {"member": "+3%", "r²SCAN+rVV10": 7.1, "PBEsol": 7.3, "LDA": 6.0}], "agreement": {"margin": 0.3, "all methods": {"on_each_member's_sign": {"agree": 9, "disagree": 0}, "on_each_pair's_order": {"agree": 19, "disagree": 10, "too_close_to_tell": 7}}, "PBEsol against r²SCAN+rVV10": {"on_each_member's_sign": {"agree": 9, "disagree": 0}, "on_each_pair's_order": {"agree": 27, "disagree": 3, "too_close_to_tell": 6}, "mean_difference": -0.911, "mean_absolute_difference_as_percent_of_the_mean_size": 21.5, "mean_absolute_difference_in_changes_between_members_as_percent_of_their_mean_size": 61.7}, "LDA against r²SCAN+rVV10": {"on_each_member's_sign": {"agree": 9, "disagree": 0}, "on_each_pair's_order": {"agree": 25, "disagree": 4, "too_close_to_tell": 7}, "mean_difference": 0.244, "mean_absolute_difference_as_percent_of_the_mean_size": 21.5, "mean_absolute_difference_in_changes_between_members_as_percent_of_their_mean_size": 65.4}}}, {"quantity": "the permittivity between fields of ±1 MV/cm normal to the film", "methods_and_checks": ["DFT in VASP at 0 K, in small ordered cells, from structures that the learned potential PET-MAD proposed. Each functional has its own relaxations. Of the checks against measurements that bear on such cells, r²SCAN+rVV10 passed none and missed 1, as the members' records say."], "members": [{"member": "−3%", "r²SCAN+rVV10": 215.0, "PBEsol": 290.0, "LDA": 190.0}, {"member": "−2%", "r²SCAN+rVV10": 232.0, "PBEsol": 315.0, "LDA": 204.0}, {"member": "−1%", "note": "Its own record lists a doubt.", "r²SCAN+rVV10": 261.0, "PBEsol": 356.0, "LDA": 230.0}, {"member": "−0.5%", "note": "Its own record lists a doubt.", "r²SCAN+rVV10": 283.0, "PBEsol": 385.0, "LDA": 248.0}, {"member": "0%", "note": "Its own record lists a doubt.", "r²SCAN+rVV10": 304.0, "PBEsol": 415.0, "LDA": 272.0}, {"member": "+0.5%", "note": "Its own record lists a doubt.", "r²SCAN+rVV10": 335.0, "PBEsol": 447.0, "LDA": 298.0}, {"member": "+1%", "note": "Its own record lists a doubt.", "r²SCAN+rVV10": 363.0, "PBEsol": 477.0, "LDA": 328.0}, {"member": "+2%", "note": "Its own record lists a doubt.", "r²SCAN+rVV10": 428.0, "PBEsol": 530.0, "LDA": 397.0}, {"member": "+3%", "r²SCAN+rVV10": 211.0, "PBEsol": 235.0, "LDA": 336.0}], "agreement": {"margin": 11.9, "all methods": {"on_each_member's_sign": {"agree": 9, "disagree": 0}, "on_each_pair's_order": {"agree": 29, "disagree": 6, "too_close_to_tell": 1}}, "PBEsol against r²SCAN+rVV10": {"on_each_member's_sign": {"agree": 9, "disagree": 0}, "on_each_pair's_order": {"agree": 35, "disagree": 0, "too_close_to_tell": 1}, "mean_difference": 90.9, "mean_absolute_difference_as_percent_of_the_mean_size": 31.1, "mean_absolute_difference_in_changes_between_members_as_percent_of_their_mean_size": 34.2}, "LDA against r²SCAN+rVV10": {"on_each_member's_sign": {"agree": 9, "disagree": 0}, "on_each_pair's_order": {"agree": 29, "disagree": 5, "too_close_to_tell": 2}, "mean_difference": -14.3, "mean_absolute_difference_as_percent_of_the_mean_size": 14.4, "mean_absolute_difference_in_changes_between_members_as_percent_of_their_mean_size": 44.4}}}, {"quantity": "the gap, in eV", "methods_and_checks": ["DFT in VASP at 0 K, in small ordered cells, from structures that the learned potential PET-MAD proposed. Each functional has its own relaxations, but for the hybrids and any G₀W₀, which are on the r²SCAN+rVV10 structures. Of the checks against measurements that bear on such cells, HSE06 passed 1 and missed none, as the members' records say."], "members": [{"member": "−3%", "r²SCAN+rVV10": 2.27, "PBEsol": 1.88, "LDA": 1.87, "HSE06": 3.5, "dielectric-dependent hybrid": 3.05}, {"member": "−2%", "r²SCAN+rVV10": 2.23, "PBEsol": 1.86, "LDA": 1.85, "HSE06": 3.45, "dielectric-dependent hybrid": 3.02}, {"member": "−1%", "note": "Its own record lists a doubt.", "r²SCAN+rVV10": 2.21, "PBEsol": 1.85, "LDA": 1.84, "HSE06": 3.42, "dielectric-dependent hybrid": 3.0, "G₀W₀": 3.58}, {"member": "−0.5%", "note": "Its own record lists a doubt.", "r²SCAN+rVV10": 2.21, "PBEsol": 1.85, "LDA": 1.84, "HSE06": 3.41, "dielectric-dependent hybrid": 3.0}, {"member": "0%", "note": "Its own record lists a doubt.", "r²SCAN+rVV10": 2.21, "PBEsol": 1.87, "LDA": 1.84, "HSE06": 3.4, "dielectric-dependent hybrid": 3.0}, {"member": "+0.5%", "note": "Its own record lists a doubt.", "r²SCAN+rVV10": 2.22, "PBEsol": 1.89, "LDA": 1.84, "HSE06": 3.4, "dielectric-dependent hybrid": 3.02}, {"member": "+1%", "note": "Its own record lists a doubt.", "r²SCAN+rVV10": 2.24, "PBEsol": 1.91, "LDA": 1.85, "HSE06": 3.42, "dielectric-dependent hybrid": 3.06}, {"member": "+2%", "note": "Its own record lists a doubt.", "r²SCAN+rVV10": 2.29, "PBEsol": 1.97, "LDA": 1.9, "HSE06": 3.47, "dielectric-dependent hybrid": 3.15}, {"member": "+3%", "r²SCAN+rVV10": 2.37, "PBEsol": 2.05, "LDA": 1.97, "HSE06": 3.54, "dielectric-dependent hybrid": 3.26}], "agreement": {"margin": 0.02, "all methods": {"on_each_member's_sign": {"agree": 9, "disagree": 0}, "on_each_pair's_order": {"agree": 15, "disagree": 4, "too_close_to_tell": 17}}, "PBEsol against r²SCAN+rVV10": {"on_each_member's_sign": {"agree": 9, "disagree": 0}, "on_each_pair's_order": {"agree": 19, "disagree": 1, "too_close_to_tell": 16}, "mean_difference": -0.347, "mean_absolute_difference_as_percent_of_the_mean_size": 15.4, "mean_absolute_difference_in_changes_between_members_as_percent_of_their_mean_size": 51.0}, "LDA against r²SCAN+rVV10": {"on_each_member's_sign": {"agree": 9, "disagree": 0}, "on_each_pair's_order": {"agree": 18, "disagree": 0, "too_close_to_tell": 18}, "mean_difference": -0.383, "mean_absolute_difference_as_percent_of_the_mean_size": 17.0, "mean_absolute_difference_in_changes_between_members_as_percent_of_their_mean_size": 25.5}, "HSE06 against r²SCAN+rVV10": {"on_each_member's_sign": {"agree": 9, "disagree": 0}, "on_each_pair's_order": {"agree": 19, "disagree": 0, "too_close_to_tell": 17}, "mean_difference": 1.2, "mean_absolute_difference_as_percent_of_the_mean_size": 53.1, "mean_absolute_difference_in_changes_between_members_as_percent_of_their_mean_size": 43.1}, "dielectric-dependent hybrid against r²SCAN+rVV10": {"on_each_member's_sign": {"agree": 9, "disagree": 0}, "on_each_pair's_order": {"agree": 22, "disagree": 0, "too_close_to_tell": 14}, "mean_difference": 0.812, "mean_absolute_difference_as_percent_of_the_mean_size": 36.1, "mean_absolute_difference_in_changes_between_members_as_percent_of_their_mean_size": 70.6}}}]}